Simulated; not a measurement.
{"material": "amorphous Zn₀.₆Y₀.₄O₀.₇₃N₀.₃₁ on InGaSb₂", "family": "amorphous insulators on silicon, germanium and other cubic channels", "design": {"channel": "InGaSb2", "host": "Zn", "guest": "Y", "share": 0.4, "nitrogen": 0.3}, "what": "one periodic stack of amorphous Zn₀.₆Y₀.₄O₀.₇₃N₀.₃₁ and InGaSb₂(001), with two interfaces", "formula": "Ga24In24Y40Zn60N34O81Sb40", "method": "A stack is periodic, with two abrupt interfaces on InGaSb₂(001), and has no native oxide, interlayer, hydrogen or fixed charge. Both of the channel's faces end in Ga and In. The insulator has just enough extra anions to take the electrons of the faces' cut bonds. The channel is an unstrained, ordered cell of eight atoms, and not a random alloy. The insulator was melted and quenched between the faces by the learned potential PET-MAD, with every mass set to 25 u, under restraints that keep the channel whole, its back bonds free of anions, the anions apart and the film unpolarised. Then r²SCAN relaxed it for up to about eight steps at one k-point, with the channel's inner planes held, and lined up the two sides by the potentials at their atoms. The insulator's edges are medians over 6 cells of the glass alone, which PET-MAD quenched and r²SCAN relaxed. They are from PBE0 with 1/ε∞ of exact exchange, in one snapshot of PET-MAD's zero-point and 300 K vibrations. The channel's edges are HSE06's at r²SCAN's lattice, with the valence edge raised as spin–orbit coupling raises r²SCAN's. The code is our DFT code, but for the channel's lattice and spin–orbit shift and the glass's ε∞, which are VASP's.", "check_against_measurements": {"summary": "This method failed its check, against internal photoemission from one group on 12 channels and photoemission from seven groups on silicon. Between channels, a change in the insulator's conduction edge over the channel's valence edge was 0.68 eV off (root mean square), where 0.5 was allowed and predicting no change gives 0.70. A change of insulator was 0.69 eV off for electrons, against 0.64, and 0.87 for holes, against 0.92. Without silica, both were about twice as far off as predicting no change. Against internal photoemission, the conduction edges of insulators other than silica lay 0.5 eV too low on silicon, on average, and 0.5 eV too high on germanium. Barriers for holes were 0.7 eV too high on average, and Al₂O₃'s and HfO₂'s on silicon 0.9 to 2.3 eV too high. Nine of the alloy channels weren't compared, SiGe among them. The channel's gap, which the barrier for electrons subtracts, is unchecked, as are the density, the permittivity and the bonds.", "properties": {}}, "caveats": ["The potential feels no long-range field, and it sets where the ions near the interface end up, and so the interface's dipole. Melting eight pairs again in r²SCAN moved their mean barriers by up to 0.7 eV, and the standard errors leave that out.", "A stack has a gap if r²SCAN gives it over 0.3 eV at its one k-point. The others are averaged in, and the mean is unsound if they are the majority.", "By our own rule, a cell is partly crystallised if its cations' strongest Bragg peak is over half a perfect crystal's. Glassy ones have 0.15 to 0.4 of it, and some lie between.", "The hybrid's gaps of these glasses can miss those of real films by about 2 eV either way. Silica's is 9.9 eV against a measured 8.9 (Afanas'ev and Stesmans, 2000)."], "caution": "Some of these results are doubtful; see the notes after them.", "this_stack": {"electron_barrier_ev": 1.492, "hole_barrier_ev": 1.412, "r2scan_gap_at_one_k_point_ev": 0.739}, "mean_of_all_stacks": {"electron_barrier_ev": 1.271, "hole_barrier_ev": 1.633, "percent_with_a_gap": 90.0}, "partly_crystallised": false, "strongest_bragg_peak_of_the_cations": 0.123, "mean_atom_of_the_channel_faces": {"bonds_to_insulator_anions": 1.938, "bonds_to_insulator_cations": 0.062, "bonds_along_the_face": 0.0, "share_with_under_four_bonds": 0.188}, "largest_force_left_ev_angstrom": 0.151, "quench_ps": 15.3, "structure_from_learned_potential": {"lattice_angstrom": [[12.697, 0.0, 0.0], [0.0, 12.697, 0.0], [0.0, 0.0, 37.114]], "sites_fractional": [["Ga", 0.9333, 0.0282, 0.4432], ["In", 0.2853, 0.2849, 0.4394], ["Ga", 0.962, 0.4371, 0.4213], ["In", 0.2432, 0.7764, 0.4243], ["Ga", 0.4629, 0.9574, 0.4277], ["In", 0.7548, 0.2741, 0.4251], ["Ga", 0.4837, 0.504, 0.4237], ["In", 0.7926, 0.8095, 0.431], ["Sb", 0.1275, 0.3626, 0.3876], ["Sb", 0.3889, 0.1338, 0.3941], ["Sb", 0.0896, 0.894, 0.3907], ["Sb", 0.3789, 0.6421, 0.3824], ["Sb", 0.6126, 0.3872, 0.3837], ["Sb", 0.8746, 0.132, 0.3848], ["Sb", 0.6163, 0.8713, 0.3842], ["Sb", 0.8853, 0.6253, 0.393], ["Ga", 0.0034, 0.2485, 0.3424], ["In", 0.2435, 0.998, 0.3464], ["Ga", 0.004, 0.7514, 0.3452], ["In", 0.2506, 0.5022, 0.3429], ["Ga", 0.501, 0.2506, 0.3436], ["In", 0.747, 0.9991, 0.3418], ["Ga", 0.5034, 0.7511, 0.3402], ["In", 0.7545, 0.5091, 0.3432], ["Sb", 0.1164, 0.125, 0.2994], ["Sb", 0.3836, 0.375, 0.2994], ["Sb", 0.1164, 0.625, 0.2994], ["Sb", 0.3836, 0.875, 0.2994], ["Sb", 0.6164, 0.125, 0.2994], ["Sb", 0.8836, 0.375, 0.2994], ["Sb", 0.6164, 0.625, 0.2994], ["Sb", 0.8836, 0.875, 0.2994], ["Ga", 0.0, 0.0, 0.2566], ["In", 0.25, 0.25, 0.2566], ["Ga", 0.0, 0.5, 0.2566], ["In", 0.25, 0.75, 0.2566], ["Ga", 0.5, 0.0, 0.2566], ["In", 0.75, 0.25, 0.2566], ["Ga", 0.5, 0.5, 0.2566], ["In", 0.75, 0.75, 0.2566], ["Sb", 0.1164, 0.375, 0.2138], ["Sb", 0.3836, 0.125, 0.2138], ["Sb", 0.1164, 0.875, 0.2138], ["Sb", 0.3836, 0.625, 0.2138], ["Sb", 0.6164, 0.375, 0.2138], ["Sb", 0.8836, 0.125, 0.2138], ["Sb", 0.6164, 0.875, 0.2138], ["Sb", 0.8836, 0.625, 0.2138], ["Ga", 0.0, 0.25, 0.1711], ["In", 0.25, 0.0, 0.1711], ["Ga", 0.0, 0.75, 0.1711], ["In", 0.25, 0.5, 0.1711], ["Ga", 0.5, 0.25, 0.1711], ["In", 0.75, 0.0, 0.1711], ["Ga", 0.5, 0.75, 0.1711], ["In", 0.75, 0.5, 0.1711], ["Sb", 0.1164, 0.125, 0.1283], ["Sb", 0.3836, 0.375, 0.1283], ["Sb", 0.1164, 0.625, 0.1283], ["Sb", 0.3836, 0.875, 0.1283], ["Sb", 0.6164, 0.125, 0.1283], ["Sb", 0.8836, 0.375, 0.1283], ["Sb", 0.6164, 0.625, 0.1283], ["Sb", 0.8836, 0.875, 0.1283], ["Ga", 0.9995, 0.996, 0.0838], ["In", 0.2612, 0.2414, 0.0843], ["Ga", 0.9981, 0.5002, 0.0875], ["In", 0.2587, 0.7466, 0.0811], ["Ga", 0.4975, 0.0019, 0.0859], ["In", 0.7492, 0.2535, 0.0827], ["Ga", 0.4956, 0.5007, 0.0839], ["In", 0.7593, 0.7448, 0.0846], ["Sb", 0.1195, 0.38, 0.0485], ["Sb", 0.3743, 0.1024, 0.0398], ["Sb", 0.1093, 0.8652, 0.0365], ["Sb", 0.3967, 0.6251, 0.0363], ["Sb", 0.6149, 0.3845, 0.0396], ["Sb", 0.8851, 0.1221, 0.0409], ["Sb", 0.6405, 0.8961, 0.0477], ["Sb", 0.8879, 0.6118, 0.0402], ["Ga", 0.0216, 0.244, 0.0064], ["In", 0.17, 0.0149, 0.9849], ["Ga", 0.0179, 0.7081, 0.9926], ["In", 0.2206, 0.5156, 0.0005], ["Ga", 0.5131, 0.2247, 0.0052], ["In", 0.7333, 0.0321, 0.9922], ["Ga", 0.5692, 0.7538, 0.0036], ["In", 0.7252, 0.5336, 0.9935], ["N", 0.9686, 0.952, 0.781], ["Y", 0.2197, 0.887, 0.66], ["Y", 0.0721, 0.2177, 0.8518], ["O", 0.4891, 0.6641, 0.8113], ["Zn", 0.2404, 0.4666, 0.7241], ["O", 0.8933, 0.5119, 0.5817], ["Y", 0.3014, 0.0283, 0.7424], ["Zn", 0.6922, 0.6287, 0.4758], ["O", 0.1791, 0.2061, 0.5558], ["Zn", 0.2385, 0.9894, 0.8327], ["N", 0.0333, 0.5743, 0.6503], ["O", 0.46, 0.9459, 0.7618], ["O", 0.5465, 0.8321, 0.5246], ["O", 0.5469, 0.58, 0.4632], ["Zn", 0.5896, 0.8734, 0.8779], ["Y", 0.2413, 0.2403, 0.6957], ["O", 0.4478, 0.1829, 0.5944], ["O", 0.1621, 0.4324, 0.5938], ["Zn", 0.8596, 0.8747, 0.6537], ["O", 0.6656, 0.2622, 0.5834], ["O", 0.3527, 0.9298, 0.6953], ["Zn", 0.0367, 0.4626, 0.6918], ["N", 0.9181, 0.5087, 0.784], ["Y", 0.8566, 0.5548, 0.6386], ["O", 0.701, 0.8433, 0.7665], ["O", 0.9906, 0.3282, 0.5301], ["Zn", 0.2313, 0.6756, 0.766], ["N", 0.8526, 0.9968, 0.6799], ["O", 0.7413, 0.2465, 0.9117], ["O", 0.6669, 0.1996, 0.4639], ["Zn", 0.3146, 0.8278, 0.8807], ["N", 0.6719, 0.6838, 0.9748], ["Y", 0.277, 0.2351, 0.9475], ["Zn", 0.2108, 0.0408, 0.9031], ["O", 0.2983, 0.7325, 0.8421], ["Zn", 0.8556, 0.0816, 0.637], ["O", 0.3547, 0.1883, 0.7623], ["Zn", 0.4647, 0.0513, 0.8714], ["Y", 0.5129, 0.2543, 0.7458], ["O", 0.2729, 0.4002, 0.9657], ["O", 0.6031, 0.0508, 0.539], ["Zn", 0.7891, 0.7682, 0.9561], ["N", 0.8967, 0.1593, 0.7348], ["N", 0.3298, 0.9817, 0.874], ["Y", 0.586, 0.1959, 0.924], ["Zn", 0.8045, 0.2712, 0.7375], ["O", 0.2938, 0.557, 0.9042], ["Zn", 0.9246, 0.2374, 0.4932], ["O", 0.5453, 0.0052, 0.4668], ["Y", 0.1517, 0.382, 0.5358], ["Y", 0.4166, 0.9305, 0.9381], ["Y", 0.4264, 0.4361, 0.5087], ["O", 0.242, 0.9256, 0.787], ["Y", 0.8667, 0.7485, 0.8736], ["Zn", 0.2682, 0.5281, 0.4564], ["Y", 0.4435, 0.5218, 0.7798], ["O", 0.7519, 0.371, 0.5263], ["N", 0.797, 0.5812, 0.5076], ["Zn", 0.1381, 0.6919, 0.8408], ["O", 0.4548, 0.2668, 0.9604], ["O", 0.4644, 0.4154, 0.7267], ["O", 0.9397, 0.7685, 0.9553], ["O", 0.6259, 0.6163, 0.8688], ["O", 0.2165, 0.2198, 0.6367], ["Zn", 0.8845, 0.1084, 0.7856], ["Y", 0.6574, 0.7111, 0.8081], ["Zn", 0.5628, 0.8355, 0.6416], ["O", 0.4807, 0.2526, 0.5067], ["O", 0.2401, 0.0152, 0.6191], ["Y", 0.4961, 0.6726, 0.5587], ["O", 0.2492, 0.7082, 0.6667], ["Zn", 0.6179, 0.691, 0.9198], ["Zn", 0.1184, 0.1513, 0.5111], ["O", 0.2695, 0.5182, 0.7715], ["Y", 0.0042, 0.9039, 0.5141], ["Y", 0.0954, 0.4711, 0.7856], ["O", 0.9416, 0.1708, 0.8931], ["N", 0.0472, 0.3215, 0.6787], ["O", 0.1205, 0.6212, 0.9705], ["Y", 0.5196, 0.3568, 0.589], ["O", 0.8328, 0.7448, 0.8184], ["N", 0.4043, 0.1583, 0.6854], ["Y", 0.6666, 0.22, 0.5223], ["Zn", 0.241, 0.9228, 0.5732], ["Zn", 0.9413, 0.283, 0.6468], ["Zn", 0.1597, 0.3615, 0.64], ["N", 0.0684, 0.7055, 0.8895], ["O", 0.0313, 0.0243, 0.5551], ["Y", 0.4198, 0.4373, 0.9356], ["Zn", 0.1892, 0.5677, 0.6587], ["Zn", 0.2484, 0.2709, 0.7808], ["Zn", 0.7581, 0.0795, 0.7111], ["Zn", 0.52, 0.1605, 0.4637], ["O", 0.5583, 0.3828, 0.9022], ["O", 0.2597, 0.4976, 0.5107], ["N", 0.625, 0.1041, 0.7347], ["O", 0.4793, 0.5906, 0.6812], ["N", 0.887, 0.351, 0.4537], ["O", 0.5217, 0.3521, 0.7947], ["Y", 0.016, 0.5318, 0.8921], ["Zn", 0.5032, 0.246, 0.6624], ["N", 0.5621, 0.0051, 0.9129], ["O", 0.093, 0.97, 0.9327], ["Zn", 0.737, 0.7465, 0.611], ["Y", 0.6195, 0.0843, 0.6], ["O", 0.3013, 0.0541, 0.9521], ["Y", 0.2004, 0.6729, 0.5172], ["O", 0.7352, 0.5959, 0.6777], ["O", 0.1338, 0.177, 0.9832], ["Y", 0.8591, 0.3338, 0.5716], ["O", 0.5751, 0.8403, 0.6943], ["Zn", 0.0965, 0.8596, 0.7827], ["O", 0.3494, 0.3239, 0.8951], ["N", 0.373, 0.6137, 0.5992], ["O", 0.0112, 0.0995, 0.4791], ["Y", 0.4837, 0.749, 0.4748], ["Zn", 0.4722, 0.9621, 0.5367], ["O", 0.4679, 0.8153, 0.9757], ["O", 0.8195, 0.3777, 0.6355], ["Zn", 0.6918, 0.3013, 0.6404], ["Y", 0.7038, 0.4734, 0.8904], ["Zn", 0.0348, 0.2225, 0.7205], ["N", 0.8912, 0.7366, 0.734], ["Y", 0.1097, 0.1265, 0.6006], ["O", 0.1063, 0.0471, 0.8469], ["O", 0.9564, 0.302, 0.9661], ["Y", 0.7165, 0.7329, 0.7177], ["N", 0.722, 0.8068, 0.9065], ["Y", 0.4033, 0.8154, 0.8003], ["N", 0.7054, 0.3733, 0.7425], ["Y", 0.6735, 0.9359, 0.4985], ["Zn", 0.9198, 0.6227, 0.5373], ["Zn", 0.3595, 0.6644, 0.7], ["Zn", 0.4458, 0.8312, 0.7236], ["O", 0.1794, 0.3252, 0.8205], ["Zn", 0.7839, 0.5191, 0.7595], ["O", 0.9399, 0.9101, 0.8782], ["O", 0.1937, 0.652, 0.4584], ["N", 0.6551, 0.605, 0.7554], ["Y", 0.4858, 0.3303, 0.8527], ["O", 0.2807, 0.7908, 0.9316], ["Zn", 0.6939, 0.9432, 0.9305], ["Y", 0.3519, 0.1849, 0.5436], ["N", 0.3645, 0.8677, 0.4514], ["Y", 0.4405, 0.6262, 0.8675], ["N", 0.3269, 0.9986, 0.5379], ["N", 0.1474, 0.1028, 0.718], ["O", 0.0754, 0.3716, 0.8909], ["O", 0.8617, 0.5607, 0.874], ["Y", 0.9983, 0.0003, 0.7205], ["N", 0.1004, 0.7104, 0.7887], ["O", 0.1649, 0.1855, 0.9058], ["N", 0.3748, 0.4272, 0.4474], ["N", 0.2664, 0.4401, 0.6735], ["Zn", 0.4182, 0.4404, 0.6729], ["O", 0.0948, 0.5574, 0.7269], ["O", 0.0738, 0.577, 0.544], ["Y", 0.5288, 0.0246, 0.6892], ["Zn", 0.404, 0.7053, 0.945], ["Zn", 0.9801, 0.035, 0.905], ["O", 0.3936, 0.4778, 0.8384], ["O", 0.4933, 0.5933, 0.9302], ["O", 0.5649, 0.8685, 0.8266], ["N", 0.5939, 0.725, 0.6089], ["Zn", 0.8497, 0.4638, 0.8262], ["O", 0.9508, 0.7741, 0.5452], ["Zn", 0.837, 0.4477, 0.4889], ["N", 0.5507, 0.3846, 0.6487], ["Zn", 0.261, 0.7068, 0.6069], ["Zn", 0.0493, 0.831, 0.9175], ["Zn", 0.3481, 0.125, 0.6329], ["Y", 0.6199, 0.491, 0.7045], ["O", 0.9333, 0.219, 0.8196], ["Zn", 0.1919, 0.6654, 0.922], ["O", 0.6273, 0.1583, 0.983], ["Zn", 0.4977, 0.6273, 0.6331], ["Zn", 0.0074, 0.7818, 0.5945], ["O", 0.7543, 0.0796, 0.8139], ["O", 0.772, 0.4604, 0.9461], ["N", 0.3698, 0.7138, 0.7484], ["Zn", 0.6851, 0.5104, 0.5357], ["O", 0.1121, 0.5319, 0.8423], ["O", 0.5271, 0.9752, 0.6315], ["Zn", 0.6778, 0.3677, 0.7939], ["Zn", 0.8883, 0.083, 0.5661], ["Zn", 0.2911, 0.919, 0.4948], ["N", 0.9355, 0.1848, 0.608], ["Zn", 0.3062, 0.4856, 0.5878], ["O", 0.1586, 0.8427, 0.5027], ["N", 0.5453, 0.5017, 0.5503], ["O", 0.3595, 0.3653, 0.5599], ["O", 0.0813, 0.8669, 0.693], ["O", 0.6409, 0.1609, 0.6546], ["O", 0.1617, 0.3375, 0.744], ["Y", 0.7947, 0.2029, 0.8548], ["Y", 0.0281, 0.7047, 0.7005], ["Zn", 0.0484, 0.5428, 0.5952], ["N", 0.856, 0.9243, 0.468], ["O", 0.2288, 0.2534, 0.4914], ["O", 0.8293, 0.1667, 0.5276], ["N", 0.7361, 0.3721, 0.8407], ["Zn", 0.9503, 0.6598, 0.7782], ["Zn", 0.8212, 0.3166, 0.9464], ["N", 0.1618, 0.8119, 0.5983], ["Zn", 0.8579, 0.8423, 0.7735], ["O", 0.5403, 0.1741, 0.8632], ["Zn", 0.9828, 0.961, 0.8322], ["O", 0.7788, 0.0175, 0.5959], ["Y", 0.2405, 0.4303, 0.8659], ["N", 0.8775, 0.7539, 0.626], ["Y", 0.6298, 0.9893, 0.7838], ["O", 0.4678, 0.7875, 0.8967], ["O", 0.3786, 0.6881, 0.5149], ["O", 0.6646, 0.7788, 0.4686], ["Zn", 0.0381, 0.2588, 0.9255]]}, "structure_after_r2scan": {"lattice_angstrom": [[12.697, 0.0, 0.0], [0.0, 12.697, 0.0], [0.0, 0.0, 37.114]], "sites_fractional": [["Ga", 0.9243, 0.0263, 0.4439], ["In", 0.2904, 0.2754, 0.4412], ["Ga", 0.9606, 0.4346, 0.4207], ["In", 0.2401, 0.77, 0.4219], ["Ga", 0.4578, 0.9501, 0.4265], ["In", 0.752, 0.2701, 0.4242], ["Ga", 0.4805, 0.4958, 0.4221], ["In", 0.788, 0.8021, 0.4304], ["Sb", 0.1278, 0.3563, 0.3885], ["Sb", 0.386, 0.127, 0.3923], ["Sb", 0.0884, 0.8909, 0.3892], ["Sb", 0.379, 0.6372, 0.381], ["Sb", 0.611, 0.3828, 0.3826], ["Sb", 0.8728, 0.1284, 0.3843], ["Sb", 0.6141, 0.867, 0.3838], ["Sb", 0.8881, 0.6252, 0.3922], ["Ga", 0.0022, 0.247, 0.3426], ["In", 0.2421, 0.9966, 0.3461], ["Ga", 0.0042, 0.7509, 0.3439], ["In", 0.2457, 0.4975, 0.3432], ["Ga", 0.4988, 0.2467, 0.343], ["In", 0.7441, 0.997, 0.3418], ["Ga", 0.5025, 0.7492, 0.3394], ["In", 0.7542, 0.5093, 0.3436], ["Sb", 0.1164, 0.125, 0.2994], ["Sb", 0.3836, 0.375, 0.2994], ["Sb", 0.1164, 0.625, 0.2994], ["Sb", 0.3836, 0.875, 0.2994], ["Sb", 0.6164, 0.125, 0.2994], ["Sb", 0.8836, 0.375, 0.2994], ["Sb", 0.6164, 0.625, 0.2994], ["Sb", 0.8836, 0.875, 0.2994], ["Ga", 0.0, 0.0, 0.2566], ["In", 0.25, 0.25, 0.2566], ["Ga", 0.0, 0.5, 0.2566], ["In", 0.25, 0.75, 0.2566], ["Ga", 0.5, 0.0, 0.2566], ["In", 0.75, 0.25, 0.2566], ["Ga", 0.5, 0.5, 0.2566], ["In", 0.75, 0.75, 0.2566], ["Sb", 0.1164, 0.375, 0.2138], ["Sb", 0.3836, 0.125, 0.2138], ["Sb", 0.1164, 0.875, 0.2138], ["Sb", 0.3836, 0.625, 0.2138], ["Sb", 0.6164, 0.375, 0.2138], ["Sb", 0.8836, 0.125, 0.2138], ["Sb", 0.6164, 0.875, 0.2138], ["Sb", 0.8836, 0.625, 0.2138], ["Ga", 0.0, 0.25, 0.1711], ["In", 0.25, 0.0, 0.1711], ["Ga", 0.0, 0.75, 0.1711], ["In", 0.25, 0.5, 0.1711], ["Ga", 0.5, 0.25, 0.1711], ["In", 0.75, 0.0, 0.1711], ["Ga", 0.5, 0.75, 0.1711], ["In", 0.75, 0.5, 0.1711], ["Sb", 0.1164, 0.125, 0.1283], ["Sb", 0.3836, 0.375, 0.1283], ["Sb", 0.1164, 0.625, 0.1283], ["Sb", 0.3836, 0.875, 0.1283], ["Sb", 0.6164, 0.125, 0.1283], ["Sb", 0.8836, 0.375, 0.1283], ["Sb", 0.6164, 0.625, 0.1283], ["Sb", 0.8836, 0.875, 0.1283], ["Ga", 0.0007, 0.9926, 0.084], ["In", 0.2615, 0.2408, 0.0843], ["Ga", 0.9985, 0.4996, 0.0876], ["In", 0.2567, 0.7493, 0.0811], ["Ga", 0.4934, 0.0066, 0.0866], ["In", 0.7473, 0.2551, 0.0837], ["Ga", 0.4958, 0.5003, 0.0852], ["In", 0.7632, 0.7429, 0.0844], ["Sb", 0.1183, 0.3783, 0.0485], ["Sb", 0.3709, 0.0999, 0.0389], ["Sb", 0.1054, 0.8633, 0.0364], ["Sb", 0.3908, 0.6195, 0.0375], ["Sb", 0.6113, 0.3826, 0.0407], ["Sb", 0.8858, 0.1227, 0.0417], ["Sb", 0.6237, 0.8817, 0.0483], ["Sb", 0.8865, 0.6074, 0.0399], ["Ga", 0.0193, 0.2459, 0.0058], ["In", 0.1559, 0.0103, 0.9832], ["Ga", 0.0141, 0.7066, 0.9927], ["In", 0.2143, 0.5123, 0.9993], ["Ga", 0.5061, 0.2291, 0.0059], ["In", 0.7071, 0.0434, 0.0048], ["Ga", 0.5516, 0.7369, 0.0041], ["In", 0.7229, 0.5264, 0.9948], ["N", 0.9634, 0.9448, 0.7798], ["Y", 0.2184, 0.8855, 0.6587], ["Y", 0.065, 0.2104, 0.8508], ["O", 0.4879, 0.6505, 0.8108], ["Zn", 0.2296, 0.464, 0.7218], ["O", 0.8845, 0.5091, 0.5788], ["Y", 0.2999, 0.0225, 0.7422], ["Zn", 0.6889, 0.62, 0.4744], ["O", 0.1758, 0.2038, 0.5554], ["Zn", 0.2355, 0.985, 0.8326], ["N", 0.0298, 0.5635, 0.6465], ["O", 0.456, 0.9371, 0.7625], ["O", 0.534, 0.8231, 0.5225], ["O", 0.5454, 0.5713, 0.4608], ["Zn", 0.5959, 0.806, 0.8718], ["Y", 0.2379, 0.234, 0.6943], ["O", 0.4432, 0.1826, 0.5916], ["O", 0.1582, 0.4275, 0.5918], ["Zn", 0.8586, 0.8775, 0.653], ["O", 0.6613, 0.2581, 0.5804], ["O", 0.351, 0.9268, 0.6947], ["Zn", 0.029, 0.4589, 0.6914], ["N", 0.9154, 0.5035, 0.7805], ["Y", 0.8527, 0.54, 0.6359], ["O", 0.6977, 0.8389, 0.7616], ["O", 0.9841, 0.3344, 0.527], ["Zn", 0.2264, 0.6716, 0.7632], ["N", 0.8499, 0.0009, 0.6781], ["O", 0.7353, 0.2581, 0.9094], ["O", 0.6699, 0.1845, 0.4618], ["Zn", 0.3101, 0.8254, 0.8793], ["N", 0.6647, 0.6759, 0.977], ["Y", 0.2694, 0.2296, 0.9468], ["Zn", 0.2037, 0.0351, 0.9025], ["O", 0.2959, 0.7247, 0.8419], ["Zn", 0.8517, 0.0832, 0.6348], ["O", 0.3506, 0.1853, 0.7591], ["Zn", 0.4648, 0.0457, 0.8752], ["Y", 0.5105, 0.2499, 0.7427], ["O", 0.2613, 0.3953, 0.9644], ["O", 0.6015, 0.0413, 0.5367], ["Zn", 0.7826, 0.7585, 0.9576], ["N", 0.8942, 0.1563, 0.7348], ["N", 0.3266, 0.9798, 0.8745], ["Y", 0.5809, 0.2053, 0.9248], ["Zn", 0.8016, 0.2677, 0.7367], ["O", 0.2848, 0.5494, 0.9025], ["Zn", 0.9266, 0.236, 0.4906], ["O", 0.5409, 0.9936, 0.4655], ["Y", 0.1484, 0.3712, 0.5344], ["Y", 0.4044, 0.9273, 0.9395], ["Y", 0.4148, 0.4668, 0.5074], ["O", 0.2396, 0.9203, 0.7871], ["Y", 0.8567, 0.7424, 0.872], ["Zn", 0.2541, 0.5163, 0.4504], ["Y", 0.4341, 0.5127, 0.7782], ["O", 0.7457, 0.3691, 0.5234], ["N", 0.7984, 0.5787, 0.5051], ["Zn", 0.1318, 0.6857, 0.8396], ["O", 0.4483, 0.2693, 0.9613], ["O", 0.4618, 0.4117, 0.7248], ["O", 0.9321, 0.7657, 0.9563], ["O", 0.6194, 0.6203, 0.8737], ["O", 0.2108, 0.217, 0.6356], ["Zn", 0.8784, 0.1013, 0.7848], ["Y", 0.6548, 0.7051, 0.8001], ["Zn", 0.5606, 0.8319, 0.6389], ["O", 0.4812, 0.2361, 0.5046], ["O", 0.239, 0.0126, 0.6174], ["Y", 0.4977, 0.6724, 0.5586], ["O", 0.2405, 0.7055, 0.6658], ["Zn", 0.6119, 0.6712, 0.9257], ["Zn", 0.1139, 0.132, 0.5129], ["O", 0.2618, 0.5118, 0.7693], ["Y", 0.9999, 0.8936, 0.5132], ["Y", 0.0907, 0.4626, 0.7845], ["O", 0.9319, 0.1645, 0.892], ["N", 0.0408, 0.3173, 0.6781], ["O", 0.1176, 0.6213, 0.9708], ["Y", 0.5154, 0.3559, 0.5851], ["O", 0.8159, 0.7474, 0.8182], ["N", 0.4001, 0.1545, 0.6827], ["Y", 0.6655, 0.2164, 0.5198], ["Zn", 0.237, 0.9204, 0.5715], ["Zn", 0.9386, 0.2763, 0.6451], ["Zn", 0.1516, 0.3586, 0.6389], ["N", 0.0599, 0.6977, 0.8885], ["O", 0.0353, 0.0252, 0.5499], ["Y", 0.4084, 0.4331, 0.9345], ["Zn", 0.1841, 0.5636, 0.6571], ["Zn", 0.2419, 0.2627, 0.7789], ["Zn", 0.7542, 0.0791, 0.7098], ["Zn", 0.5222, 0.1467, 0.4645], ["O", 0.5472, 0.3843, 0.8999], ["O", 0.2375, 0.4881, 0.5042], ["N", 0.6189, 0.0983, 0.7329], ["O", 0.4724, 0.5863, 0.6795], ["N", 0.8843, 0.347, 0.4515], ["O", 0.5153, 0.3435, 0.7933], ["Y", 0.0085, 0.5249, 0.8891], ["Zn", 0.4952, 0.2441, 0.6584], ["N", 0.5457, 0.0242, 0.9234], ["O", 0.0841, 0.9631, 0.932], ["Zn", 0.7412, 0.738, 0.6158], ["Y", 0.6164, 0.0808, 0.5974], ["O", 0.2894, 0.0492, 0.9525], ["Y", 0.1942, 0.6601, 0.513], ["O", 0.7288, 0.5921, 0.6724], ["O", 0.128, 0.1734, 0.9838], ["Y", 0.8534, 0.328, 0.5688], ["O", 0.5716, 0.838, 0.6916], ["Zn", 0.0929, 0.8538, 0.7822], ["O", 0.3414, 0.3146, 0.8946], ["N", 0.3712, 0.6123, 0.5978], ["O", 0.0068, 0.1012, 0.4763], ["Y", 0.48, 0.7385, 0.4726], ["Zn", 0.4666, 0.9604, 0.534], ["O", 0.4594, 0.8082, 0.9754], ["O", 0.815, 0.3689, 0.6323], ["Zn", 0.6847, 0.2967, 0.6375], ["Y", 0.6991, 0.4657, 0.889], ["Zn", 0.0322, 0.2222, 0.7217], ["N", 0.8908, 0.734, 0.7293], ["Y", 0.1083, 0.1237, 0.6002], ["O", 0.1003, 0.0374, 0.8485], ["O", 0.9509, 0.2979, 0.9656], ["Y", 0.7156, 0.7304, 0.7125], ["N", 0.7158, 0.8033, 0.9093], ["Y", 0.3994, 0.8053, 0.7991], ["N", 0.6999, 0.3687, 0.7395], ["Y", 0.6685, 0.9257, 0.4976], ["Zn", 0.9138, 0.622, 0.5373], ["Zn", 0.3533, 0.6611, 0.6984], ["Zn", 0.4446, 0.8265, 0.7224], ["O", 0.1734, 0.3155, 0.8193], ["Zn", 0.7808, 0.512, 0.7559], ["O", 0.9336, 0.9009, 0.8768], ["O", 0.1852, 0.6442, 0.4537], ["N", 0.6559, 0.6029, 0.7497], ["Y", 0.477, 0.3219, 0.8512], ["O", 0.2713, 0.7874, 0.9301], ["Zn", 0.6523, 0.9299, 0.9218], ["Y", 0.3482, 0.1841, 0.5403], ["N", 0.3598, 0.8589, 0.4503], ["Y", 0.4304, 0.6173, 0.8666], ["N", 0.3201, 0.9957, 0.5352], ["N", 0.1454, 0.0983, 0.7184], ["O", 0.0655, 0.3638, 0.8888], ["O", 0.8538, 0.5566, 0.8718], ["Y", 0.9948, 0.9984, 0.7194], ["N", 0.0986, 0.7048, 0.7877], ["O", 0.1554, 0.1798, 0.9058], ["N", 0.371, 0.4228, 0.4464], ["N", 0.2604, 0.4353, 0.6718], ["Zn", 0.4123, 0.436, 0.6715], ["O", 0.0845, 0.5613, 0.724], ["O", 0.069, 0.5838, 0.5435], ["Y", 0.5257, 0.0223, 0.6856], ["Zn", 0.393, 0.7037, 0.9435], ["Zn", 0.9772, 0.0288, 0.9014], ["O", 0.3848, 0.4688, 0.8372], ["O", 0.4793, 0.5883, 0.9324], ["O", 0.5647, 0.853, 0.8243], ["N", 0.5983, 0.7182, 0.6078], ["Zn", 0.8425, 0.465, 0.823], ["O", 0.9413, 0.7746, 0.547], ["Zn", 0.8407, 0.4432, 0.4884], ["N", 0.5443, 0.3827, 0.6451], ["Zn", 0.2581, 0.7044, 0.6053], ["Zn", 0.0401, 0.8243, 0.916], ["Zn", 0.3449, 0.1234, 0.6305], ["Y", 0.6145, 0.4883, 0.7015], ["O", 0.9271, 0.2125, 0.8188], ["Zn", 0.1842, 0.6606, 0.9204], ["O", 0.6296, 0.171, 0.9846], ["Zn", 0.4985, 0.6219, 0.6318], ["Zn", 0.0072, 0.7771, 0.5949], ["O", 0.7465, 0.0753, 0.813], ["O", 0.765, 0.4604, 0.9457], ["N", 0.3678, 0.7075, 0.7473], ["Zn", 0.6868, 0.5107, 0.5346], ["O", 0.1069, 0.5237, 0.8406], ["O", 0.5229, 0.9702, 0.6278], ["Zn", 0.6716, 0.3631, 0.7912], ["Zn", 0.8886, 0.0812, 0.5638], ["Zn", 0.2849, 0.913, 0.4929], ["N", 0.9349, 0.1819, 0.605], ["Zn", 0.3006, 0.4832, 0.5884], ["O", 0.1541, 0.8312, 0.5005], ["N", 0.5462, 0.5044, 0.5492], ["O", 0.3554, 0.371, 0.5556], ["O", 0.0718, 0.87, 0.687], ["O", 0.6345, 0.1561, 0.652], ["O", 0.1536, 0.3331, 0.7431], ["Y", 0.7877, 0.2005, 0.853], ["Y", 0.0155, 0.708, 0.6894], ["Zn", 0.0444, 0.5393, 0.5929], ["N", 0.8522, 0.9167, 0.4676], ["O", 0.2268, 0.2361, 0.491], ["O", 0.83, 0.17, 0.5266], ["N", 0.7297, 0.3713, 0.8381], ["Zn", 0.9623, 0.6482, 0.7672], ["Zn", 0.8172, 0.3173, 0.946], ["N", 0.16, 0.8114, 0.5982], ["Zn", 0.8563, 0.8299, 0.7717], ["O", 0.5396, 0.1693, 0.8651], ["Zn", 0.9771, 0.9528, 0.8308], ["O", 0.7776, 0.0168, 0.5934], ["Y", 0.2325, 0.421, 0.8649], ["N", 0.8844, 0.7485, 0.6305], ["Y", 0.6258, 0.9821, 0.7818], ["O", 0.46, 0.7838, 0.896], ["O", 0.3819, 0.6514, 0.5109], ["O", 0.6591, 0.7703, 0.4672], ["Zn", 0.0285, 0.2519, 0.9245]]}, "definitions": "The barrier for holes is the channel's valence edge less the insulator's, and that for electrons is the insulator's conduction edge less the channel's. By our own rule, the glass's valence edge passes over one filled level for every 20 anions, which in oxides usually puts it 0.2 to 0.7 eV under the highest, and with nitrogen can put it further. Its conduction edge passes over up to as many empty levels that are spread over fewer than ten atoms.", "notes_on_the_results": {"caveats": ["The channel has next to no gap in this calculation, and any that the real one has would lower the barrier for electrons."]}, "run_times": ["r²SCAN and HSE06 on the channel's crystal in our DFT code (8 atoms): 296 s on 16 vCPUs (Intel Xeon).", "melt, quench and vibrations of the glass with PET-MAD, 6 runs (123 atoms): 1,977 to 2,168 s each on 4 vCPUs (AMD EPYC).", "r²SCAN relaxation of the glass in our DFT code, 6 runs (123 atoms): 264 to 747 s each on 16 vCPUs (AMD EPYC, Intel Xeon).", "levels of the glass in our DFT code, once with HSE06 and twice with dielectric-dependent PBE0, 6 runs (123 atoms): 520 to 1,004 s each on 16 vCPUs (AMD EPYC, Intel Xeon).", "melt and quench of the insulator on the channel with PET-MAD, 10 runs (303 atoms): 586 to 1,377 s each on 16 vCPUs (AMD EPYC, Intel Xeon).", "r²SCAN relaxation of the stack in our DFT code, 10 runs (303 atoms): 472 to 1,339 s each on 16 vCPUs (AMD EPYC, Intel Xeon)."]}